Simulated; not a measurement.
{"formula": "Ga4AsP3", "space_group": "P-43m", "property": "surface energy and band edges", "of": {"face": "(1 1 0)", "terminations": ["Ga2P2, with Ga2AsP at 1.95 Å beneath it as cut", "Ga2AsP, with Ga2P2 at 1.95 Å beneath it as cut"]}, "method": {"name": "r²SCAN on a slab, with HSE06 for the band edges that are marked so", "program": "dft", "known_error": "In our tests on ten faces, ionisation energies were on average 0.4 eV off in HSE06 and 0.8 in r²SCAN, and up to 1.1 and 1.7 too low (MgO), and seven faces' affinities 0.3 and 0.4 eV off on average, and up to 0.9 and 1.2; the surface energy is untested."}, "notes": ["The band edges are the crystal's own, and leave out the face's states in the gap, which either side may hold.", "The cut breaks 7.0 Ga–P (2.37 Å) and 2.3 Ga–As (2.42 Å) bonds per nm², for the two new faces together.", "The slab's two sides differ, so its energy and stress are their means, and any pair of numbers is in the order of the terminations.", "The slab is bare and stoichiometric. A learned potential (PET-OMat) chose its cut and starting positions, from which r²SCAN relaxed it, with its middle held. A reconstruction may have been missed.", "The remaining notes are on the crystal's structure and ground state.", "The gap in r²SCAN is typically 20 to 30% too narrow, by our tests."], "structure": {"cell": {"a": 5.505}, "sites": [["Ga", "4e", 0.2542, 0.2542, 0.2542], ["As", "1a", 0, 0, 0], ["P", "3c", 0, 0.5, 0.5]], "relaxed_in": "r²SCAN", "starting_structure": "an ordered model of a disordered alloy, made by putting other elements into a structure from the Materials Project or the Crystallography Open Database and relaxing it with the learned potential PET-OMat", "slab": {"atoms": 40, "thickness_A": 19.5, "surface_cell": {"a": 5.5, "b": 7.78, "gamma": 90.0}}}, "values": {"mean_surface_energy_J_per_m2": 0.85, "ionisation_energy_eV": [5.39, 5.39], "electron_affinity_eV": [3.82, 3.82], "ionisation_energy_hse06_eV": [5.61, 5.61], "electron_affinity_hse06_eV": [3.67, 3.67], "empty_surface_states_below_conduction_bottom_eV": 0.33, "mean_tensile_surface_stress_averaged_over_directions_N_per_m": 0.6, "outer_atoms_move_out_from_slab_middle_A": [{"Ga": -0.4, "P": 0.17}, {"P": 0.17, "Ga": -0.44, "As": 0.3}]}, "ground_state": {"method": "r²SCAN", "program": "dft", "energy_above_hull_meV_per_atom": 6, "magnetic_order": "none"}, "run_times": {"this_property": ["The learned potential PET-OMat, first guess at the structure, which DFT may not use (8 atoms): 9 s on 4 vCPUs (AMD EPYC).", "The learned potential PET-OMat, screening and relaxations of candidate slabs, 4 runs (at most 128 atoms): from 33 s (1 face) to 2.6 min (9 faces) on 16 vCPUs, summing to 5.2 min.", "r²SCAN single point, 15 runs (cell with vacuum): from 13 s (32 atoms, 16 k-points) to 4.2 min (64 atoms, 42 k-points) on 16 vCPUs (AMD EPYC), summing to 14 min.", "r²SCAN single point, 13 runs: from 10 s (8 atoms, 80 k-points) to 2.3 min (8 atoms, 1,218 k-points) on 4 vCPUs (AMD EPYC), summing to 7.1 min.", "r²SCAN relaxation in a fixed cell, 6 runs (cell with vacuum): from 13 s (24 atoms, 9 k-points, 4 steps) to 56 s (64 atoms, 6 k-points, 6 steps) on 16 vCPUs (AMD EPYC), summing to 3.0 min.", "r²SCAN single point with band energies, 3 runs (cell with vacuum): from 32 s (32 atoms, 16 k-points, bands at 24 k-points) to 1.8 min (64 atoms, 8 k-points, bands at 18 k-points) on 16 vCPUs (AMD EPYC), summing to 3.1 min.", "r²SCAN single point with band energies (8 atoms, 54 k-points, bands at 1 k-point): 7 s on 4 vCPUs (AMD EPYC).", "HSE06 single point with band energies (8 atoms, 54 k-points, bands at 1 k-point): 17 s on 16 vCPUs (AMD EPYC).", "HSE06 single point, 3 runs (cell with vacuum): from 3.5 min (24 atoms, 6 k-points) to 19 min (48 atoms, 6 k-points) on 16 vCPUs (AMD EPYC), summing to 26 min.", "Together these used 14 vCPU-hours.", "These runs were for 7 cuts of its faces together."]}}